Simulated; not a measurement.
{"formula": "BaSi7P10", "space_group": "P1", "property": "surface energy and band edges", "of": {"face": "(0 1 0)", "terminations": ["P, with P at 0.64 Å and Si at 0.97 Å beneath it as cut", "P, with BaSi at 0.63 Å beneath it as cut"]}, "method": {"name": "r²SCAN on a slab", "program": "dft"}, "notes": ["The cut breaks 9.9 Ba–P (3.44 to 3.59 Å) and 4.0 Si–P (2.27 to 2.30 Å) bonds per nm², for the two new faces together.", "The slab's two sides differ, so its energy and stress are their means, and any pair of numbers is in the order of the terminations.", "The slab is bare and stoichiometric. A learned potential (PET-OMat) chose its cut."], "caution": "Some of these results are doubtful; see the notes after them.", "structure": {"cell": {"a": 6.218, "b": 8.157, "c": 8.203, "alpha": 106.8, "beta": 98.75, "gamma": 105.32}, "sites": [["Ba", "1a", -0.002, 0.0011, 0.0004], ["Si", "1a", 0.0407, 0.825, 0.4482], ["Si", "1a", 0.2354, 0.586, 0.0878], ["Si", "1a", 0.4145, 0.2986, 0.7394], ["Si", "1a", 0.4861, 0.6427, 0.5236], ["Si", "1a", 0.5692, 0.0114, 0.3634], ["Si", "1a", 0.6651, 0.3833, 0.1722], ["Si", "1a", 0.9463, 0.4645, 0.6196], ["P", "1a", 0.1008, 0.3566, 0.8182], ["P", "1a", 0.2087, 0.7265, 0.6459], ["P", "1a", 0.2784, 0.092, 0.4575], ["P", "1a", 0.3527, 0.4327, 0.2535], ["P", "1a", 0.4493, 0.8453, 0.0837], ["P", "1a", 0.5436, 0.1678, 0.9136], ["P", "1a", 0.6659, 0.554, 0.7262], ["P", "1a", 0.7554, 0.9069, 0.5576], ["P", "1a", 0.8352, 0.255, 0.3486], ["P", "1a", 0.9178, 0.6393, 0.1659]], "relaxed_in": "r²SCAN", "starting_structure": "a calculated one from the Open Quantum Materials Database", "slab": {"atoms": 54, "thickness_A": 22.1, "surface_cell": {"a": 6.22, "b": 8.2, "gamma": 81.3}}}, "values": {"mean_surface_energy_J_per_m2": null, "ionisation_energy_eV": null, "electron_affinity_eV": null}, "ground_state": {"method": "r²SCAN", "program": "dft", "energy_above_hull_meV_per_atom": 0, "magnetic_order": "none"}, "notes_on_the_results": {"notes": ["As cut, the slab has an electric field inside, from a polar cut or from charge that passes between its sides, and it wasn't relaxed. Another termination of this face needn't have one. Such a field tilts a slab's levels, and makes its energy depend on its thickness. So its figures are unreliable, and none is given as a value.", "The remaining notes are on the crystal's structure and ground state.", "At its size, the gap in r²SCAN is typically 20 to 40% too narrow, by our tests, and can be under half the real one."], "on_the_method": {"known_error": "None applies, since it gives no value."}}, "run_times": {"this_property": ["The learned potential PET-OMat, first guess at the structure, which DFT may not use (18 atoms): 11 s on 4 vCPUs (AMD EPYC).", "The learned potential PET-OMat, screening and relaxations of candidate slabs, 6 runs (at most 128 atoms): from 70 s (1 face) to 10 min (20 faces) on 16 vCPUs, summing to 18 min.", "r²SCAN single point, 51 runs: from 8 s (18 atoms, 54 k-points) to 6.8 min (108 atoms, 36 k-points, cell with vacuum) on 16 vCPUs (AMD EPYC), summing to 94 min.", "r²SCAN single point (18 atoms, 36 k-points): 25 s on 4 vCPUs (AMD EPYC).", "r²SCAN relaxation in a fixed cell, 8 runs (cell with vacuum): from 31 s (36 atoms, 6 k-points, 7 steps) to 3.6 min (108 atoms, 15 k-points, 7 steps) on 16 vCPUs (AMD EPYC), summing to 14 min.", "HSE06 single point with band energies (18 atoms, 45 k-points, bands at 5 k-points): 38 s on 32 vCPUs (AMD EPYC).", "r²SCAN single point with band energies, 2 runs: 8 s (18 atoms, 45 k-points, bands at 1 k-point) and 50 s (54 atoms, 15 k-points, bands at 17 k-points, cell with vacuum) on 16 vCPUs (AMD EPYC).", "r²SCAN single point with band energies (18 atoms, 36 k-points, bands at 1 k-point): 26 s on 4 vCPUs (AMD EPYC).", "HSE06 single point, 2 runs (6 k-points, cell with vacuum): 4.0 min (36 atoms) and 36 min (72 atoms) on 16 vCPUs (AMD EPYC).", "HSE06 single point (72 atoms, 8 k-points, cell with vacuum): 43 min on 32 vCPUs (AMD EPYC).", "Together these used 68 vCPU-hours.", "These runs were for 11 cuts of its faces together."]}}